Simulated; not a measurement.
{"formula": "BaMg10Ag2", "space_group": "Fmmm", "property": "orbital make-up of the electronic states", "method": {"name": "r²SCAN, with Löwdin's projections of the states", "program": "our DFT code", "known_error": "In our tests on 61 crystals, our DFT code and VASP agreed within 0.05 eV on a centre and 1 point on a share nine times in ten, but another choice of orbitals often changes a share by 10 to 60% of itself, and typically moves a centre by 0.1 eV, or by 0.3 for an early metal's d and 0.7 for a metal's p."}, "notes": ["Our DFT code projects the states on free atoms' orbitals, made orthogonal by Löwdin's method, and our own script averages over energy, so counts and shares are approximate.", "A shell's centre is the mean energy of the middle 80% of its filled states, over all its element's atoms, and its marks are the means around their 10% and 90% points. Its count includes its share of the bonds, so a formally empty shell has one too.", "Energies are from the Fermi level, and states are counted down to −12 eV, or −17 for Ba 5p. A shell may have gaps between its marks, so its centre is a mean and needn't be a level. Weight in a distant band can pull a mark far out, and the centre too.", "Densities of states are of both spins, and are converged to about 5%, except beside narrow peaks and in dips. Those at the Fermi level are averaged over about 0.1 eV, so beside a steep edge they take in its tail.", "The empty d shell of Ba is projected on for the shares, and not for the counts.", "The d shell of Ba is wide enough to take in part of the neighbours' states, so its weight at the Fermi level can be too high.", "These states are calculated without spin–orbit coupling, which would split Ba 5p."], "caution": "Some of these results are doubtful; see the notes after them.", "values": {"filled_shells": {"Ba 5p": {"electrons_per_atom": 6.0, "centre_eV": -13.62, "lower_mark_eV": -13.7, "upper_mark_eV": -13.6}, "Ag 4d": {"electrons_per_atom": 9.9, "centre_eV": -5.1, "lower_mark_eV": -5.7, "upper_mark_eV": -4.4}}, "states_at_the_fermi_level_per_eV_per_atom": 0.57, "mean_states_per_eV_per_atom_in_ranges_from_the_fermi_level": {"−1.5 to 0 eV": 0.45, "−0.3 to 0 eV": 0.55, "0 to 0.3 eV": 0.44, "0 to 1.5 eV": 0.36}, "shares_at_the_fermi_level_percent": {"Ba 5d": 24, "Ag 4d": 1, "the rest": 75}, "states_at_the_fermi_level_per_eV_per_atom_of_its_element": {"Ba 5d": 1.78, "Ag 4d": 0.048}}, "structure": {"cell": {"a": 5.765, "b": 14.499, "c": 14.811}, "sites": [["Ba", "4a", 0, 0, 0], ["Mg", "8e", 0.25, 0.25, 0], ["Mg", "16m", 0, 0.107, 0.3821], ["Mg", "16m", 0, 0.171, 0.1815], ["Ag", "8d", 0.25, 0, 0.25]], "relaxed_in": "r²SCAN", "starting_structure": "a calculated one from the Alexandria database"}, "ground_state": {"method": "r²SCAN", "program": "our DFT code", "energy_above_hull_meV_per_atom": 38, "magnetic_order": "none"}, "notes_on_the_results": {"notes": ["Within 1.5 eV of the Fermi level the density of states, per eV and atom and averaged over about 0.1 eV, is highest (0.58) at −0.05 eV. It stays above half of that from −2.83 to +0.97 eV, which reaches beyond those 1.5 eV. Within 1.5 eV of the Fermi level it is lowest (0.26) at +1.05 eV.", "The rest of the states lies in shells that aren't named, such as most elements' outer s, or in no orbital, as between the atoms. At the Fermi level it is so large that the named shells are a poor description. Most metals' empty p shells aren't projected on, so their neighbours' counts and shares take in part of that weight."]}, "run_times": {"this_property": ["Our DFT code, r²SCAN single point with density of states, 2 runs (13 atoms, 7×7×7 k-mesh, 13×13×13 k-mesh for the density of states): 49 to 52 s each on 16 vCPUs (AMD EPYC).", "Of these, the runs added for the analysis of the shells (methods run: r²SCAN) used 13 vCPU-minutes.", "Of these, the runs added for the analysis of the Fermi level (methods run: r²SCAN) used 14 vCPU-minutes.", "A calculation may also rest on runs that weren't added for it."]}}